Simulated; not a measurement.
{"formula": "LaAgSn", "space_group": "P-6m2", "property": "relaxed structure and formation energy", "method": {"name": "r²SCAN", "program": "dft", "known_error": "On alloys and other crystals with few anions or none in our tests, it missed measured formation enthalpies by 0.05 eV per atom and volumes by 1.5% on average. Its competing phases and elements may have used any of our builds. Put on one zero, their energies agreed within 0.13 meV per atom in nine of ten, but about one magnetic run in fifty ended in another state."}, "notes": ["A learned potential took the relaxation's first steps, and DFT finished it. No distortion of lower symmetry was looked for, except any that an order of spins or orbitals brings, so the crystal may be unstable against one.", "The values with spin–orbit coupling rest on a further run, with no atom moved. All the others leave it out.", "The hull is built from a list of measured and predicted phases of these elements, in the same method. Most of those were relaxed by a learned potential and then loosely by DFT, which in a few left the potential's cell as it was.", "In our tests the cohesive energies of 22 transition metals missed by 0.4 eV per atom on average, and a compound carries its elements' errors in proportion.", "The states at the Fermi level are averaged over about 0.1 eV.", "The formation energy is relative to double hcp La, fcc Ag and grey Sn.", "r²SCAN puts grey tin, the reference for Sn, about 0.1 eV per atom too far below white tin, the metal (against the real difference in Mehl et al., arXiv:2010.07168). So a metal's formation energy can be about 0.1 eV too high for each Sn atom, as our fit to measured intermetallics also finds, with a wide scatter. That changes its energy above the hull only where elemental Sn is a competing phase."], "structure": {"cell": {"a": 4.812, "c": 4.01}, "sites": [["La", "1a", 0, 0, 0], ["Ag", "1d", "1/3", "2/3", 0.5], ["Sn", "1f", "2/3", "1/3", 0.5]], "relaxed_in": "r²SCAN", "before_relaxation": {"source": "a guess, made by putting other elements into a known structure and scaling its cell", "space_group": "P-6m2", "cell": {"a": 4.639, "c": 4.431}, "sites": [["La", "1a", 0, 0, 0], ["Ag", "1d", "1/3", "2/3", 0.5], ["Sn", "1f", "2/3", "1/3", 0.5]]}}, "values": {"formation_energy_eV_per_atom": -0.648, "energy_above_hull_meV_per_atom": 74, "cohesive_energy_eV_per_atom": 4.0, "band_gap_eV": 0.0, "states_at_fermi_level_per_eV_per_atom": 0.71, "unenhanced_sommerfeld_coefficient_mJ_per_K2_per_mol_of_atoms": 1.67, "density_g_per_cm3": 7.55, "volume_Å3_per_atom": 26.8, "magnetic_order": "none", "list_of_orders": [{"order": "parallel spins", "energy_meV_per_magnetic_atom": -5.1}, {"order": "no moments", "energy_meV_per_magnetic_atom": 0}], "formation_energy_with_spin_orbit_eV_per_atom": -0.65, "band_gap_with_spin_orbit_eV": 0.0, "states_at_fermi_level_with_spin_orbit_per_eV_per_atom": 0.7, "dimensions_of_bonding": 3, "is_polar": false, "nearest_neighbours_Å": {"Ag–Sn": 2.78, "La–Ag": 3.43}, "neighbours": {"La": "6 Ag at 3.43 Å, 6 Sn at 3.43 Å and 2 La at 4.01 Å", "Ag": "3 Sn at 2.78 Å and 6 La at 3.43 Å", "Sn": "3 Ag at 2.78 Å and 6 La at 3.43 Å"}, "lowest_mixture_of_other_formulas": [{"formula": "La3Ag4Sn4", "space_group": "Immm", "share_of_atoms": 0.649, "formation_energy_eV_per_atom": -0.645, "structure_is_from": "the Materials Project"}, {"formula": "La4Sn3", "space_group": "I-43d", "share_of_atoms": 0.227, "formation_energy_eV_per_atom": -0.931, "structure_is_by_analogy": true}, {"formula": "La14Ag51", "space_group": "P-6", "share_of_atoms": 0.124, "formation_energy_eV_per_atom": -0.253, "structure_is_from": "the Materials Project"}], "energy_above_that_mixture_meV_per_atom": 14}, "notes_on_the_results": {"notes": ["The crystal lies 74 meV per atom above another structure of this formula, one built by analogy with a form of PrAgSn, in space group P6_3mc. That structure has a formation energy of −0.722 eV per atom and 26.8 Å³ per atom, and is listed with 6 atoms in its primitive cell. On its own mesh of k-points, that structure's gap is zero in r²SCAN.", "No state is clearly lower than this one, of those found from six collinear starts. The list's distances and energies, per La, are from rougher runs with fewer k-points, on the structure to which parallel spins first relaxed. With the two compared states relaxed and with the full k-points, the lowest of them lies 2.5 meV per La below this state, which is too little to count."]}, "run_times": {"relaxation_and_ground_state": ["The learned potential PET-MAD, first guess at the structure, which DFT may not use (3 atoms): 14 s on 4 vCPUs (AMD EPYC).", "r²SCAN single point, 10 runs: from 7 s (3 atoms, 576 k-points, light settings) to 52 s (6 atoms, 288 k-points, spin-polarised, light settings) on 4 vCPUs (Intel Xeon), summing to 3.4 min.", "r²SCAN single point (6 atoms, 1,568 k-points, spin-polarised): 25 s on 16 vCPUs (Intel Xeon).", "r²SCAN relaxation (3 atoms, 576 k-points, 6 steps): 17 s on 4 vCPUs (Intel Xeon).", "r²SCAN relaxation, 2 runs: 15 s (3 atoms, 3,136 k-points, 6 steps) and 81 s (6 atoms, 1,568 k-points, spin-polarised, 7 steps) on 16 vCPUs (Intel Xeon).", "r²SCAN single point with band energies (3 atoms, 640 k-points, bands at 224 k-points): 14 s on 4 vCPUs (Intel Xeon).", "r²SCAN single point with density of states (3 atoms, 2,016 k-points): 21 s on 4 vCPUs (Intel Xeon).", "r²SCAN+SOC single point with density of states (3 atoms, 2,016 k-points): 27 s on 16 vCPUs (Intel Xeon).", "Together these used 57 vCPU-minutes."]}}